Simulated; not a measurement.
{"formula": "CuIn3Sb2Te2", "space_group": "P-4m2", "property": "electronic permittivity and Born charges", "method": {"name": "HSE06 perturbation theory, with the ions held, on the structure from r²SCAN+rVV10", "program": "dft", "known_error": "In our tests of HSE06 on 19 crystals without moments, the electronic permittivity was typically 2% from the measured one, and at worst 35% too low."}, "notes": ["The indices and the reflectance, at normal incidence, hold well below the gap and above the vibrations, and the polarisability is by Clausius and Mossotti's relation. A single permittivity is a mean over directions, and the single index and the reflectance follow from the mean electronic permittivity. The principal indices are listed lowest first, and the birefringence is their spread.", "Tensors have x along a and y in the plane of a and b, and a Born tensor is that of the atom at its site's listed position, with a row for each direction of the field. An element's sites are numbered in the structure's order.", "The structure's stability wasn't tested in HSE06.", "The remaining notes are on the crystal's structure and ground state.", "r²SCAN+rVV10 puts Cu's and Ag's filled d levels too high, so such a compound's gap is typically 0.6 to 1.1 eV too narrow, and can close.", "With spin–orbit coupling a gap in r²SCAN+rVV10 is usually too narrow, so it needn't be nearer the real one than the gap without."], "caution": "Some of these results are doubtful; see the notes after them.", "structure": {"cell": {"a": 4.518, "c": 12.637}, "sites": [["Cu", "1a", 0, 0, 0], ["In", "1d", 0, 0, 0.5], ["In", "2f", 0.5, 0.5, 0.2373], ["Sb", "2g", 0, 0.5, 0.3683], ["Te", "2g", 0, 0.5, 0.8983]], "relaxed_in": "r²SCAN+rVV10", "starting_structure": "a calculated one, made by putting other elements into a structure from the Materials Project or the Crystallography Open Database and relaxing it with the learned potential PET-OMat"}, "values": {"electronic_permittivity": 11.8, "refractive_index": 3.43, "principal_refractive_indices": [3.429, 3.431, 3.431], "birefringence": 0.003, "reflectance_below_the_gap": 0.301, "electronic_polarisability_Å3_per_formula_unit": 48.2, "electronic_permittivity_tensor": [[11.8, 0, 0], [0, 11.8, 0], [0, 0, 11.8]], "born_charges_e": [{"site": "Cu", "mean": 0.91, "tensor": [[1.0, 0, 0], [0, 1.0, 0], [0, 0, 0.74]]}, {"site": "In1", "mean": 2.1, "tensor": [[2.15, 0, 0], [0, 2.15, 0], [0, 0, 2.01]]}, {"site": "In2", "mean": 2.62, "tensor": [[2.64, 0, 0], [0, 2.58, 0], [0, 0, 2.63]]}, {"site": "Sb", "mean": -2.1, "tensor": [[-2.22, 0, 0], [0, -1.97, 0], [0, 0, -2.11]]}, {"site": "Te", "mean": -2.03, "tensor": [[-2.76, 0, 0], [0, -1.42, 0], [0, 0, -1.9]]}]}, "ground_state": {"method": "r²SCAN+rVV10", "program": "dft", "energy_above_hull_meV_per_atom": 13, "magnetic_order": "none"}, "notes_on_the_results": {"notes": ["Where the gap without exact exchange is narrow or closed, as it is here, HSE06's electronic permittivity can be far off.", "Spin–orbit coupling closes the gap in r²SCAN+rVV10, so these values, which leave it out, may be far off."]}, "run_times": {"this_property": ["HSE06 single point (8 atoms, 32 k-points): 17 s on 16 vCPUs (AMD EPYC).", "HSE06 DFPT permittivity and Born charges with their ground state (8 atoms, 32 k-points, 1,176-point non-uniform k-mesh for the field's response in a reduced basis, 9-point k-mesh for the exact exchange in that response): 37 min on 32 vCPUs (Intel Xeon).", "Together these used 20 vCPU-hours."]}}